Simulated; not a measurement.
{"formula": "Mg2TeSe", "space_group": "P3m1", "property": "point defect", "of": {"defect": "interstitial Mg"}, "method": {"name": "r²SCAN+rVV10 supercell at one k-point, searched from several starting structures in PBEsol, corrected for its size, and set against HSE06's band edges", "program": "VASP 6.6.1, with our DFT code for the band edges and the permittivity, and pydefect 0.10.1 for the correction"}, "notes": ["Charges from +2 to 0 were calculated, in a supercell of 48 atoms whose images lie 11.3 Å apart. There, at one mean-value k-point, away from Γ, VASP relaxed seven defect structures with PBEsol, and then, with r²SCAN+rVV10, the best at each charge that the defect held. A relaxation stops, often at its first step in the second functional, once it is predicted to gain under 4 meV more in the first or 8 meV in the second, and that gain is counted. One that runs out of steps may have up to 50 meV left. The size correction (after Kumagai and Oba) uses a static permittivity of 7.0 to 7.5 by axis.", "Only its likeliest places were calculated, so a lower one may have been missed. Only the nearest neighbours are listed, so longer bonds may be left out. HSE06 often makes so wide a gap too narrow, by a few tenths of an eV or, in the widest, by over 2 eV, so levels may lie further from one edge or both than is given, and one just inside the true gap may be missed. The edges' error also passes into the formation energies of charged states, and of those with a shallow or localised carrier.", "The remaining notes are on the crystal's structure and ground state.", "The gap in r²SCAN+rVV10 is typically 20 to 30% too narrow, by our tests.", "With spin–orbit coupling a gap in r²SCAN+rVV10 is usually too narrow, so it needn't be nearer the real one than the gap without."], "caution": "Some of these results are doubtful; see the notes after them.", "values": {"host_band_gap_eV": 2.67, "stable_charges": [2, 1], "further_charges_may_be_stable": true, "transition_levels": [{"charges": "+2/+1", "above_valence_band_eV": null, "below_conduction_band_eV": null}], "formation_energy_with_fermi_level_at_valence_band_top_eV": {"+2": -2.11, "+1": null}, "formation_energy_with_fermi_level_in_mid_gap_eV": 0.55, "growth_for_these_energies": {"favours_the_defect": "most", "chemical_potentials_from_elements_at_0_K_eV": {"Mg": 0.0}, "in_equilibrium_with": ["the phases into which the crystal would decompose, in its place", "elemental Mg"]}, "opposite_growth": {"chemical_potentials_from_elements_at_0_K_eV": {"Mg": -1.97}, "in_equilibrium_with": ["the phases into which the crystal would decompose, in its place", "solid MgTe from the Materials Project", "solid MgTe₂ from the Materials Project"], "adds_to_formation_energy_eV": 1.97}, "unpaired_electrons": {"+2": 0, "+1": 1}}, "structure": {"cell": {"a": 4.38, "c": 7.116}, "sites": [["Mg", "1a", 0, 0, 0], ["Mg", "1b", "1/3", "2/3", 0.4598], ["Te", "1a", 0, 0, 0.6073], ["Se", "1b", "1/3", "2/3", 0.0989]], "relaxed_in": "r²SCAN+rVV10", "starting_structure": "a calculated one from the Alexandria database"}, "ground_state": {"method": "r²SCAN+rVV10", "program": "our DFT code", "energy_above_hull_meV_per_atom": 35, "magnetic_order": "none"}, "notes_on_the_results": {"notes": ["Aligned by the mean electrostatic potential, HSE06's valence-band top lies 0.28 eV below r²SCAN+rVV10's, and its conduction-band bottom 0.02 eV above r²SCAN+rVV10's, whose gap is 2.36 eV with the supercell's settings. These values leave out spin–orbit coupling, which narrows the ground state's gap by 0.26 eV. Unless it is said below, a deep level stays put while those edges move, so its depth changes by that edge's shift.", "It isn't known whether the defect can turn negative.", "At a charge of +2, it has 3 Te at 2.89 Å, 3 Se at 2.96 to 3.00 Å and 3 Mg at 3.13 Å. At a charge of +1 the defect has the localised electron. 30% of its orbital is on one Mg, with 29% in all on three Se and 19% in all on three Te nearby. The Mg's 3 bonds to Te, of 2.89 Å, shorten by 0.04 Å, and its 3 bonds to Se, of 2.96 to 3.00 Å, lengthen by 0.42 Å. The Mg moves 0.33 Å relative to those neighbours.", "At a charge of 0 it or the atoms near it can rearrange, but the best such structure that was found misses being stable by 0.13 eV where it comes nearest: it has 3 Te at 2.84 Å and 6 Mg at 2.92 to 3.41 Å.", "These energies put the crystal 35 meV per atom above its competing phases of other formulas, so it is taken as level with them, which narrows the chemical potentials' range or fixes them.", "The following capture's numbers are only for information, and aren't settled, since the energy of one of its two charges isn't. At a charge of +1 the defect can capture a hole from the valence-band top, which frees 1.69 eV. The atoms then move, by 6.8 amu^½ Å in mass-weighted distance, and give 0.63 eV to phonons, so the emission peaks at 1.06 eV. Of that relaxation, 0.12 eV is the correction for the cell's size, mostly for the ions' polarisation beyond it. The motion and its forces are only those within the cell. By the forces that set off that motion, the phonons' mean energy is 24 meV, and so the Huang–Rhys factor is 27. That makes the band 0.29 eV wide at half its height in the cold, and 0.44 eV at 300 K. The two states' parabolas cross 0.44 eV up, which is the classical barrier to capture without light. Any error in HSE06's gap passes into these energies.", "These further numbers aren't settled. By r²SCAN+rVV10's own states, at +2, +1 and 0, without the trapped one, (+1/0) lies 0.19 eV below the conduction-band bottom.", "At a charge of +1 the electron is loosely trapped. In our tests such ones came out up to 1.1 eV deeper than in HSE06, so that charge's energy and levels aren't settled. Whether a charge more negative than +1 is stable isn't known, since that turns on an energy that this method can't give.", "These numbers aren't settled, and are only for information. With the Fermi level at the valence-band top, the formation energy came out at −0.42 eV at a charge of +1 and 2.19 eV or less at 0. A bound isn't a run's energy, but that of the next charge with a weakly bound carrier added. A localised carrier's energy is from an orbital of the distorted cell without it, and moves with its band edge from r²SCAN to HSE06. Counted from the valence-band top, the runs put the level (+2/+1) at 1.70 eV.", "With the Fermi level less than 1.06 eV above the valence-band top its energy is below zero, so it would form until it had pushed the Fermi level back.", "The remaining notes are on the crystal's structure and ground state.", "Another structure of this formula, one from Alexandria in space group I-42d, lies 12 meV per atom below the crystal."], "on_the_method": {"known_error": "This sort of defect wasn't checked systematically, but donors' levels deeper than 0.1 eV were 0.4 eV from measured ones on average, and anion vacancies' 0.6 eV; formation energies were 0.5 eV off for Schottky and Frenkel pairs, nearly all in halides, and a like calculation of neutral oxygen vacancies was 0.8 eV off."}}, "run_times": {"this_property": ["Our DFT code, r²SCAN single point, 2 runs (4 atoms): 6 s (108 k-points) and 11 s (450 k-points) on 4 vCPUs (AMD EPYC).", "Our DFT code, r²SCAN single point with band energies, 2 runs (4 atoms, 108 k-points): 6 s (bands at 7 k-points) and 11 s (bands at 68 k-points) on 4 vCPUs (AMD EPYC).", "Our DFT code, HSE06 single point (4 atoms, 108 k-points): 12 s on 16 vCPUs (AMD EPYC).", "Our DFT code, r²SCAN single point with band energies (4 atoms, 196 k-points, bands at 4 k-points): 8 s on 4 vCPUs (Intel Xeon).", "Our DFT code, r²SCAN DFPT Γ-point phonons, permittivity and Born charges with their ground state (4 atoms, 144 k-points, further k-points of its own for the field's response): 42 s on 4 vCPUs (AMD EPYC).", "pydefect, finite-size charge corrections, 13 runs: 2 to 6 s each on 4 vCPUs (Intel Xeon), summing to 33 s.", "Its runs, timed or not, include those on the perfect crystal, and any on an element, but not those behind its hull of competing phases."]}}